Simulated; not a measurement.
{"formula": "KLaTeSe", "space_group": "R3m", "property": "electric field gradients and quadrupole couplings", "method": {"name": "r²SCAN+rVV10", "program": "dft", "known_error": "In our tests on 74 crystals, 83 quadrupole couplings of various elements lay typically 10% from the measured ones, and within 25% four times in five, though small ones can be far off."}, "notes": ["The gradients are for atoms at rest. Vzz is the tensor's principal value of largest size. A coupling is the size of eQVzz/h, for the isotope's tabulated quadrupole moment Q (Stone, IAEA, INDC(NDS)-0833, 2021).", "Spin–orbit coupling is left out, which can move the gradients at and beside Te. In our tests it moved some heavy elements' by next to nothing, and Bi's in Bi₂Se₃ by over half.", "The remaining notes are on the crystal's structure and ground state.", "The gap in r²SCAN+rVV10 is typically 20 to 30% too narrow, by our tests.", "With spin–orbit coupling a gap in r²SCAN+rVV10 is usually too narrow, so it needn't be nearer the real one than the gap without."], "values": {"sites": {"K": {"Vzz_1e21_V_per_m2": -0.69, "asymmetry": 0.0, "isotope": "39K", "quadrupole_coupling_size_MHz": 1.01, "highest_NQR_line_MHz": 0.507}, "La": {"Vzz_1e21_V_per_m2": 3.31, "asymmetry": 0.0, "Vzz_axis": "along c", "isotope": "139La", "quadrupole_coupling_size_MHz": 16.5, "highest_NQR_line_MHz": 3.53}, "Te": {"Vzz_1e21_V_per_m2": 1.77, "asymmetry": 0.0}, "Se": {"Vzz_1e21_V_per_m2": -0.195, "asymmetry": 0.0}}}, "structure": {"cell": {"a": 4.542, "c": 23.478}, "sites": [["K", "3a", 0, 0, 0], ["La", "3a", 0, 0, 0.4899], ["Te", "3a", 0, 0, 0.2363], ["Se", "3a", 0, 0, 0.7576]], "relaxed_in": "r²SCAN+rVV10", "starting_structure": "a calculated one from the Alexandria database"}, "ground_state": {"method": "r²SCAN+rVV10", "program": "dft", "energy_above_hull_meV_per_atom": 11, "magnetic_order": "none"}, "run_times": {"this_property": ["r²SCAN+rVV10 single point with electric field gradients (4 atoms, 256 k-points): 23 s on 4 vCPUs (Intel Xeon)."]}}